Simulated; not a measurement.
{"material": "A free film of rutile (P4₂/mnm) SnO2 with (100) faces, 10 layers of cations thick, at its crystal's own lattice, bare", "series": ["A free film of a compound in the phase rutile (P4₂/mnm) with (100) faces, 10 layers of cations thick, at its crystal's own lattice, bare. What changes is the compound.", "A free film of rutile (P4₂/mnm) SnO2 with (100) faces, at its crystal's own lattice, bare. What changes is the thickness."], "method": "Plane-wave PAW DFT in VASP 6.6.1, with static nuclei and a 600 eV cutoff, on a neutral periodic film of Sn10O20 with 14 Å of vacuum and a dipole correction. It was cut from the crystal's r²SCAN+rVV10 structure (indexed on a cell of 4.748, 4.748 and 3.201 Å at 90.0°, 90.0° and 90.0°), with a face of 3.201 × 4.748 Å at 90.0°. Energies are on a 5×2 k-mesh that is shifted off Γ. Levels are on a 6×4 one with Γ, which can miss a band's edge, and so are HSE06's energies, as differences from r²SCAN+rVV10's. One-shot HSE06 is HSE06's energy and levels on r²SCAN+rVV10's orbitals, without self-consistency. There is no vibrational energy, substrate or electrode. The learned potential PET-MAD, with an electrostatic term of ours, relaxed 106 arrangements of a face on 1 cut between the layers of cations, with the inside held, and then 10 whole films. With its steps, r²SCAN+rVV10 relaxed 1 structure. No larger cell was searched, and no other phase unless the film fell into it. Every atom was free, with no symmetry. The other functionals' values are single points on that structure and on its crystal's. By our own marks, a film keeps its phase if at most a twentieth of its middle layers' bonds break, as few are new, and as vectors they lie within 0.35 Å of the crystal's on average. A bond that moves by over 1.2 Å counts as broken.", "known_errors": ["r²SCAN+rVV10's bare surface energies, as means over Wulff shapes, against 17 measured on oxides, nearly all by calorimetry on powders: 28% off on average (our mark is 25%), and 7 are too large in size; the changes between them are 79% off (mark 50%), and 37 of 49 go the right way. This missed our marks. The measurements disagree too: monoclinic ZrO2 has 3.45 J/m² by its heat of solution (Radha et al., 2009), and 1.93 by that of adsorbing water (Drazin and Castro, 2015).", "r²SCAN+rVV10's shifts of the outer atoms, against 18 from diffraction on TiO2, Al2O3, MgO and ZnO: 64% off on average (our mark is 40%), and 12 are too large in size; 16 of 18 have the right sign. This missed our marks.", "The crystals' ionisation energies in HSE06, one-shot or self-consistent, against 9 from photoemission on oxides and GaN: 7% off on average (our mark is 10%), and 3 are too large in size; the changes between them are 71% off (mark 50%), and 24 of 27 go the right way. This missed our marks.", "A search with twice the effort, from another seed, found a lower form, by over 0.02 J/m², in 0 of 40 bare films that keep their phase. The largest gain was 0.00 J/m², or 0% of their mean surface energy.", "The records give the forms so found, but a film with no such start may have missed as much.", "In PBEsol, Quantum ESPRESSO's energies for each area differ from VASP's by 1.1% on average, in 82 of our bare films.", "On average over the 16 of our bare SnO2 films that had both, one-shot HSE06 differs from self-consistent HSE06 by 1.1% in the energy for each area, +0.05 eV (+0.6%) in the ionisation energy and +0.01 eV (+0.5%) in the gap."], "thickness_at_the_crystal's_density_nm": 2.37, "r²SCAN+rVV10_phase": "Of the 30 bonds that its middle has as cut, it has broken 0, and it has made 0 new. As vectors they lie 0.01 Å from the crystal's. The coordination there is 6.0. So it keeps its phase.", "energies": {"about": "The film's energy over that of its crystal, for the area of its two faces, so it's their mean.", "surface_energy_J_per_m2": {"r²SCAN+rVV10": 1.683, "r²SCAN": 1.452, "PBEsol": 1.265, "LDA": 1.536, "one-shot HSE06": 1.343, "spread_as_percent_of_the_main_value": 25}, "the_compound's_usual_phase": "rutile (P4₂/mnm)", "the_film's_energy_over_that_phase's_crystal_meV_per_cation": {"r²SCAN+rVV10": 319.3, "r²SCAN": 275.4, "PBEsol": 240.0, "LDA": 291.4, "one-shot HSE06": 254.7}}, "r²SCAN+rVV10_stress": {"about": "The film's stress beyond its crystal's, as the mean of its two faces. It's positive where a face would shrink, and x is along the cell's first axis.", "surface_stress_N_per_m": {"xx": 4.86, "yy": -0.14, "xy": 0.0}}, "levels_eV": {"the_top's_vacuum_over_the_bottom's": {"r²SCAN+rVV10": 0.01, "r²SCAN": 0.01, "PBEsol": 0.01, "LDA": 0.01}, "about_the_edges": "Against the vacuum beside each face. The film's own edges are its last filled and first empty levels, wherever in the film they lie. The crystal's edges are those of the bulk, placed by the mean potential at the middle layers' cations, so they leave out surface states and confinement.", "the_film's_own_edges": {"r²SCAN+rVV10": {"top": {"ionisation_energy": 8.39, "electron_affinity": 6.46}, "bottom": {"ionisation_energy": 8.38, "electron_affinity": 6.45}, "gap": 1.93}, "one-shot HSE06": {"top": {"ionisation_energy": 9.24, "electron_affinity": 6.27}, "bottom": {"ionisation_energy": 9.23, "electron_affinity": 6.26}, "gap": 2.97}}, "the_crystal's_edges": {"r²SCAN+rVV10": {"top": {"ionisation_energy": 8.37, "electron_affinity": 6.6}, "bottom": {"ionisation_energy": 8.36, "electron_affinity": 6.59}, "gap": 1.78}, "one-shot HSE06": {"top": {"ionisation_energy": 9.25, "electron_affinity": 6.38}, "bottom": {"ionisation_energy": 9.24, "electron_affinity": 6.37}, "gap": 2.87}}}, "r²SCAN+rVV10_structure": {"about": "Coordinations are Hoppe's effective ones, with their weighted bond lengths. An anion's charge is Bader's, with its hydrogens'. A face's anions are those down to 1.2 Å under its outer layer of cations.", "space_group_within_0.05_A": "Pmn2_1", "its_cut_leaves_two_like_faces": true, "the_crystal": {"coordination": 6.0, "bond_A": 2.061, "bader_charge_e": 2.6, "anions": ["4 O on 3 cations at 2.06 Å, -1.30 e"]}, "layers_of_cations_from_the_top": {"coordination": [4.9, 6.0, 6.0, 6.0, 6.0, 6.0, 6.0, 6.0, 6.0, 4.9], "bond_A": [2.046, 2.061, 2.062, 2.062, 2.062, 2.062, 2.062, 2.062, 2.061, 2.046], "bader_charge_e": [2.45, 2.59, 2.6, 2.6, 2.6, 2.6, 2.6, 2.6, 2.59, 2.45]}, "spacings_between_them_A": [2.404, 2.378, 2.378, 2.378, 2.378, 2.378, 2.378, 2.378, 2.404], "their_changes_from_the_crystal's_percent": [1.3, 0.2, 0.2, 0.2, 0.2, 0.2, 0.2, 0.2, 1.3], "each_face's_anions_and_any_foreign_ones_inside": {"top": ["1 O on 2 cations at 2.00 Å, -1.16 e", "1 O on 3 cations at 2.10 Å, -1.27 e"], "bottom": ["1 O on 2 cations at 2.00 Å, -1.16 e", "1 O on 3 cations at 2.10 Å, -1.27 e"]}, "cell_A": [[3.201, 0.0, 0.0], [0.0, 4.748, 0.0], [0.0, 0.0, 37.5]], "fractional_positions": {"O": "0.0005 0.3535 0.8135; 0.0004 0.7180 0.7633; 0.5004 0.2020 0.7454; 0.5004 0.7981 0.6978; 0.0004 0.2990 0.6827; 0.0004 0.6919 0.6341; 0.5004 0.1914 0.6195; 0.5004 0.8004 0.5706; 0.0004 0.3006 0.5562; 0.0004 0.6905 0.5071; 0.5004 0.1904 0.4928; 0.5004 0.8002 0.4437; 0.0004 0.3000 0.4293; 0.0004 0.6906 0.3804; 0.5004 0.1910 0.3658; 0.5003 0.7977 0.3172; 0.0003 0.2967 0.3021; 0.0003 0.7006 0.2546; 0.5003 0.2166 0.2366; 0.5003 0.8507 0.1865", "Sn": "0.5004 0.4830 0.7860; 0.0004 0.9962 0.7219; 0.5004 0.4956 0.6585; 0.0004 0.9958 0.5951; 0.5004 0.4956 0.5317; 0.0004 0.9953 0.4683; 0.5004 0.4952 0.4048; 0.0004 0.9946 0.3414; 0.5003 0.4949 0.2780; 0.0003 0.9812 0.2139"}}, "run_times": ["a crystal's r²SCAN+rVV10 relaxation in VASP, with steps from PET-MAD (6 atoms): 398 s on 16 vCPUs (AMD EPYC).", "a search of the faces with the learned potential PET-MAD, 2 runs (30 atoms): 130 to 243 s each on 16 vCPUs (Intel Xeon).", "a film's r²SCAN+rVV10 relaxation in VASP, with steps from PET-MAD, 2 runs (30 atoms): 1,930 to 2,453 s each on 16 vCPUs (AMD EPYC).", "a film's single points in VASP, in r²SCAN+rVV10, r²SCAN, PBEsol and the LDA, with Bader's charges by critic2 (30 atoms): 813 s on 16 vCPUs (AMD EPYC).", "a film's one-shot HSE06 single point in VASP, after one in r²SCAN+rVV10 (30 atoms): 1,505 s on 16 vCPUs (AMD EPYC).", "a crystal's single points in VASP, in r²SCAN+rVV10, r²SCAN, PBEsol and the LDA, with Bader's charges by critic2 (6 atoms): 162 s on 8 vCPUs (AMD EPYC).", "a crystal's one-shot HSE06 single point in VASP, after one in r²SCAN+rVV10, 2 runs (6 atoms): 343 to 353 s each on 16 vCPUs (AMD EPYC).", "a crystal's single points in VASP, in r²SCAN+rVV10, r²SCAN, PBEsol and the LDA, with Bader's charges by critic2 (6 atoms): 265 s on 16 vCPUs (Intel Xeon)."]}